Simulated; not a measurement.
{"formula": "BaLa2F8", "space_group": "P4/mmm", "property": "electric field gradients and quadrupole couplings", "method": {"name": "r²SCAN", "program": "dft", "known_error": "In our tests on 74 crystals, 83 quadrupole couplings of various elements lay typically 10% from the measured ones, and within 25% four times in five, though small ones can be far off."}, "notes": ["The gradients are for atoms at rest. Vzz is the tensor's principal value of largest size. A coupling is the size of eQVzz/h, for the isotope's tabulated quadrupole moment Q (Stone, IAEA, INDC(NDS)-0833, 2021).", "The remaining notes are on the crystal's structure and ground state.", "The gap of a halide in r²SCAN is typically 25 to 35% too narrow, by our tests."], "caution": "The crystal's structure or ground state is in some doubt; see the notes after the results.", "values": {"sites": {"Ba": {"Vzz_1e21_V_per_m2": -13.9, "asymmetry": 0.0, "isotope": "137Ba", "quadrupole_coupling_size_MHz": 79.2, "highest_NQR_line_MHz": 39.6}, "La": {"Vzz_1e21_V_per_m2": -6.52, "asymmetry": 0.78, "Vzz_axis": "at right angles to c", "isotope": "139La", "quadrupole_coupling_size_MHz": 32.5, "highest_NQR_line_MHz": 6.51}, "F": {"Vzz_1e21_V_per_m2": -2.3, "asymmetry": 0.62}}}, "structure": {"cell": {"a": 5.757, "c": 6.302}, "sites": [["Ba", "1a", 0, 0, 0], ["La", "2e", 0, 0.5, 0.5], ["F", "8r", 0.2419, 0.2419, 0.288]], "relaxed_in": "r²SCAN", "starting_structure": "a calculated one from the Alexandria database"}, "ground_state": {"method": "r²SCAN", "program": "dft", "energy_above_hull_meV_per_atom": 102, "magnetic_order": "none"}, "notes_on_the_results": {"notes": ["The remaining notes are on the crystal's structure and ground state.", "Another structure of this formula, one built by analogy with a form of BaY₂F₈, in space group C2/m, lies 64 meV per atom below the crystal."]}, "run_times": {"this_property": ["r²SCAN single point with electric field gradients (11 atoms, 192 k-points): 12 s on 4 vCPUs (Intel Xeon)."]}}